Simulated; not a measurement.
{"formula": "Ca2Ni3Ge", "space_group": "P6_3/mmc", "property": "electric field gradients and quadrupole couplings", "method": {"name": "r²SCAN", "program": "our DFT code", "known_error": "In our tests on 74 crystals, 83 quadrupole couplings of various elements lay typically 10% from the measured ones, and within 25% four times in five, though small ones can be far off."}, "notes": ["The gradients are for atoms at rest. Vzz is the tensor's principal value of largest size. A coupling is the size of eQVzz/h, for the isotope's tabulated quadrupole moment Q (Stone, IAEA, INDC(NDS)-0833, 2021).", "The gradient at Ni is less sure than the known error says. In our repeats of gradients over 0.3 × 10²¹ V/m² that passed our other checks, our DFT code's and VASP's sizes differed by over a quarter at 17 of 48 sites of Ni and 12 of 44 of Ir, against 4% of all others."], "caution": "Some of these results are doubtful; see the notes after them.", "structure": {"cell": {"a": 5.214, "c": 8.118}, "sites": [["Ca", "4f", "1/3", "2/3", 0.0634], ["Ni", "6h", 0.8333, 0.6666, 0.25], ["Ge", "2a", 0, 0, 0]], "relaxed_in": "r²SCAN", "starting_structure": "a calculated one from the Alexandria database"}, "values": {"sites": {"Ca": {"Vzz_1e21_V_per_m2": 0.06, "asymmetry": 0.0, "Vzz_axis": "along c (towards a neighbouring Ca)", "isotope": "43Ca", "quadrupole_coupling_size_MHz": 0.054, "highest_NQR_line_MHz": 0.012}, "Ni": {"Vzz_1e21_V_per_m2": -2.52, "asymmetry": 0.12, "isotope": "61Ni", "quadrupole_coupling_size_MHz": 9.88, "highest_NQR_line_MHz": 4.95}, "Ge": {"Vzz_1e21_V_per_m2": 0.11, "asymmetry": 0.0, "isotope": "73Ge", "quadrupole_coupling_size_MHz": 0.515, "highest_NQR_line_MHz": 0.086}}}, "ground_state": {"method": "r²SCAN", "program": "our DFT code", "energy_above_hull_meV_per_atom": 74, "magnetic_order": "none"}, "notes_on_the_results": {"notes": ["At Ca, a coarser mesh of k-points changes the gradient by 11%.", "At Ni and Ge, a coarser mesh of k-points may change the gradient by up to a quarter, or by 0.04 × 10²¹ V/m² where it is small.", "The remaining notes are on the crystal's structure and ground state.", "Another structure of this formula, one built by analogy with a form of Ca₂Pd₃Ge, in space group R-3m, lies 10 meV per atom below the crystal."]}, "run_times": {"this_property": ["Our DFT code, r²SCAN single point with electric field gradients (12 atoms, 1,152 k-points): 11 s on 16 vCPUs (Intel Xeon).", "Our DFT code, r²SCAN single point with electric field gradients (12 atoms, 600 k-points): 23 s on 4 vCPUs (Intel Xeon).", "Together these used 4.5 vCPU-minutes."]}}